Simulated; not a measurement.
{"formula": "OsAl2", "space_group": "I4/mmm", "property": "refractive index and optical absorption", "method": {"name": "r²SCAN by independent particles, moved to HSE06's gap, without excitons, local fields, phonons or spin–orbit coupling", "program": "our DFT code", "known_error": "In our tests on 54 crystals with direct gaps over 1.2 eV, it missed the refractive index measured below the gap by 3% on average, while Abbe numbers were about a quarter too high, and absorption near the edge was often only half the measured."}, "notes": ["If p, d or f levels of Os form a band edge, spin–orbit coupling mixes them, which can brighten a weak or forbidden transition, though not one that parity forbids.", "The onsets share the error of HSE06's gap. In our tests on 13 compounds of Ru, Rh or Os without moments, to which it gave under 2.3 eV, HSE06's gap was always wider than the measured one, by 0.35 eV on average.", "Coordinates of k are in the reciprocal axes of the conventional cell.", "The remaining notes are on the crystal's structure and ground state.", "In an intermetallic compound, boride, carbide or silicide of a transition metal, the gap in r²SCAN can be too wide as well as too narrow."], "caution": "Some of these results are doubtful; see the notes after them.", "structure": {"cell": {"a": 3.157, "c": 8.31}, "sites": [["Os", "2a", 0, 0, 0], ["Al", "4e", 0, 0, 0.3387]], "relaxed_in": "r²SCAN", "starting_structure": "a calculated one from the Materials Project"}, "values": {"refractive_index_at_long_wavelengths": 3.7, "electronic_permittivity": 13.7, "refractive_index_at_589_nm": 4.26, "refractive_index_at_589_nm_by_polarisation": {"across c": 4.2, "along c": 4.38}, "birefringence_at_long_wavelengths": 0.129, "birefringence_at_589_nm": 0.179, "abbe_number": null, "onset_of_direct_absorption_at_1_per_μm_eV": 2.11, "onset_above_band_gap_eV": 1.12, "onset_of_direct_absorption_at_10_per_μm_eV": 2.59, "direct_absorption_at_589_nm_per_μm": 0.93, "efficiency_of_an_ideal_solar_cell_0.5_μm_thick_by_direct_absorption_percent": 7.4}, "ground_state": {"method": "r²SCAN", "program": "our DFT code", "energy_above_hull_meV_per_atom": 0, "magnetic_order": "none"}, "notes_on_the_results": {"notes": ["Every transition is moved up by 0.62 eV, which makes the least direct gap 2.08 eV, as in HSE06. The band gap in HSE06 is 0.99 eV, and without phonons nothing is absorbed between the two.", "The transition across r²SCAN's least direct gap, at a point near k = (0.5, 0.37, 0.5), is weak: its Kane energy 2|p|²/m is 0.25 eV, as a mean over polarisations (0.12 across c and 0.53 along c). The first transition at that point whose mean Kane energy is 1 eV or more lies 0.89 eV higher.", "The polarisations' onsets lie close together: their spread, from where one reaches 1 per μm to where all do, is 0.04 eV.", "Up to 9 eV, the mean ε₂, smoothed, has peaks of 28 at 4.2 eV and 17 at 7.0 eV.", "Light of 589 nm lies above the direct gap, so the index there is the real part of a complex one, which we haven't tested and which can change fast with the wavelength. The mean index rises by 0.4765 from 656 to 486 nm, for an Abbe number of 6.9, which doesn't count, since the crystal absorbs at or near those wavelengths.", "Sunlight (AM1.5G) offers 48.9 mA/cm² above the band gap of 0.99 eV, of which a film 500 nm thick on a mirror, with no reflection at its front, absorbs 12.1 by direct transitions. With only the radiative loss of a perfect absorber with that gap, a film's efficiency would be 7.4%. With so indirect a gap a real film also absorbs with a phonon's help, as silicon does, and could be far more efficient.", "Spin–orbit coupling, which is left out, widens the band gap by 0.06 eV, but hardly changes the least direct one.", "The remaining notes are on the crystal's structure and ground state.", "An estimate puts this formula's other structure higher. It rests on a stored DFT result in VASP's r²SCAN+rVV10, shifted by a fit to the scale of our DFT code's r²SCAN. Only the shift depends on a structure that a learned potential relaxed."]}, "run_times": {"this_property": ["Our DFT code, HSE06 single point with band energies (3 atoms, 432 k-points, bands at 7 k-points): 7 s on 16 vCPUs (AMD EPYC).", "Our DFT code, r²SCAN single point with independent-particle optics, 2 runs (3 atoms, 864 k-points): 5 s (1 k-point for the optics, 10 empty bands) and 12 s (15 empty bands) on 4 vCPUs (AMD EPYC).", "Together these used 3.0 vCPU-minutes."]}}